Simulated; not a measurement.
{"formula": "Ni2Rh3O8", "space_group": "C2/m", "property": "band gap", "method": {"name": "HSE06, without phonons or spin–orbit coupling", "program": "dft", "known_error": "In our tests HSE06 left no gap in two magnets that are measured to have one of about 1 eV or more."}, "notes": ["The calculation keeps the crystal's symmetry, so it could miss a gap that needs orbitals or charges to order, or atoms to pair.", "Spin–orbit coupling, which is left out, can open a gap in a partly filled 4d or 5d shell.", "An atomic sphere holds only a third to three quarters of a 4d or 5d ion's spin.", "The remaining notes are on the crystal's structure and ground state.", "r²SCAN+U can choose the wrong magnetic order, or give one to a crystal that really has none."], "caution": "The crystal's structure or ground state is in some doubt; see the notes after the results.", "structure": {"cell": {"a": 9.359, "b": 5.921, "c": 5.149, "beta": 98.04}, "sites": [["Ni", "4i", 0.2885, 0, 0.9406], ["Rh", "2a", 0, 0, 0], ["Rh", "4h", 0, 0.2555, 0.5], ["O", "4i", 0.1051, 0, 0.3626], ["O", "4i", 0.3945, 0, 0.6389], ["O", "8j", 0.1258, 0.2322, 0.8489]], "relaxed_in": "r²SCAN+U (U = 2.4 eV on Ni)", "starting_structure": "a calculated one from the Alexandria database"}, "values": {"band_gap_eV": 0.0, "sizes_of_the_largest_moments_within_atomic_spheres_μB": {"Ni": 1.67, "Rh": 0.55, "O": 0.45}}, "ground_state": {"method": "r²SCAN+U", "program": "dft", "energy_above_hull_meV_per_atom": 124, "band_gap_eV": 0.0, "magnetic_order": "antiferromagnetic", "kind_of_order_is_decided_in_this_method": false}, "notes_on_the_results": {"notes": ["The remaining notes are on the crystal's structure and ground state.", "The magnetic order is undecided, since the lowest states are too close to rank with confidence.", "The crystal comes out as a metal with its U, which suits insulators: a U favours moments, and an order of charges or orbitals that would open a gap can be missed.", "The ground state leaves out spin–orbit coupling, which is strong on Rh, and can change or remove the moments, and with them the order and any gap."]}, "run_times": {"this_property": ["HSE06 single point with band energies, 2 runs (26 atoms, 60 k-points, bands at 10 k-points, spin-polarised): 4.2 to 4.3 min each on 16 vCPUs (AMD EPYC).", "PBEsol+U single point, 6 runs (26 atoms, 12 k-points, spin-polarised): 15 to 27 s each on 4 vCPUs (AMD EPYC), summing to 2.1 min.", "PBEsol+U search for the lowest filling of the orbitals (26 atoms, 12 k-points, spin-polarised, light settings): 3.2 min on 4 vCPUs (AMD EPYC).", "Together these used 2.6 vCPU-hours."]}}